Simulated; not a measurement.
{"formula": "Mg30CoSnO32", "space_group": "P4/mmm", "property": "Bader charges", "method": {"name": "r²SCAN+U (U = 2.3 eV on Co), with Bader's analysis of the density", "program": "our DFT code", "known_error": "In our tests on over 100 crystals, our DFT code's and VASP's mean charges of an element differed by 0.01 e in the median, and by about 0.3 e at most, in perchlorates, where our DFT code's match a calculation with all the electrons."}, "notes": ["Sites are numbered by element in the order of the structure's list, and are given only where an element's atoms differ by 0.05 e or more.", "A Bader charge is not an oxidation state: in a salt it's usually smaller, and in an alloy it also counts how the atoms share the space.", "Our own script averages the atoms' charges, and gives any maximum of the density on a bond between two like atoms of a non-metal or metalloid to those atoms.", "The values leave out spin–orbit coupling.", "The remaining notes are on the crystal's structure and ground state.", "In our tests on oxides, the gap in r²SCAN with a U missed measured ones by 0.5 eV on average, and was about as often too wide as too narrow.", "r²SCAN+U can choose the wrong magnetic order, or give one to a crystal that really has none."], "caution": "The crystal's structure or ground state is in some doubt; see the notes after the results.", "values": {"mean_charges_e": {"Mg": 1.74, "Co": 1.3, "Sn": 1.38, "O": -1.72}, "charges_of_unlike_sites_e": {"O1": -1.74, "O2": -1.59, "O3": -1.74, "O4": -1.74, "O5": -1.74, "O6": -1.69, "O7": -1.68, "O8": -1.74}, "mean_basin_volumes_Å3": {"Mg": 4.5, "Co": 8.8, "Sn": 14.7, "O": 14.2}}, "structure": {"cell": {"a": 8.502, "c": 8.491}, "sites": [["Mg", "1a", 0, 0, 0], ["Mg", "1b", 0, 0, 0.5], ["Mg", "2e", 0, 0.5, 0.5], ["Mg", "2f", 0, 0.5, 0], ["Mg", "4j", 0.25, 0.25, 0], ["Mg", "4k", 0.2456, 0.2456, 0.5], ["Mg", "8s", 0.2495, 0, 0.2493], ["Mg", "8t", 0.2451, 0.5, 0.2454], ["Co", "1c", 0.5, 0.5, 0], ["Sn", "1d", 0.5, 0.5, 0.5], ["O", "2g", 0, 0, 0.2492], ["O", "2h", 0.5, 0.5, 0.2314], ["O", "4i", 0, 0.5, 0.2472], ["O", "4l", 0.2487, 0, 0], ["O", "4m", 0.2466, 0, 0.5], ["O", "4n", 0.2426, 0.5, 0], ["O", "4o", 0.2297, 0.5, 0.5], ["O", "8r", 0.2505, 0.2505, 0.2502]], "relaxed_in": "r²SCAN+U (U = 2.3 eV on Co)", "starting_structure": "a calculated one from the Materials Project"}, "ground_state": {"method": "r²SCAN+U", "program": "our DFT code", "energy_above_hull_meV_per_atom": 71, "magnetic_order": "antiferromagnetic"}, "notes_on_the_results": {"notes": ["The remaining notes are on the crystal's structure and ground state.", "The lowest calculated mixture of competing phases rests on the fitted energy of Co, with which that metal's compounds are usually off by 0.1 eV for each of its atoms, and seldom by over 0.3. Alloys and other metal-rich compounds of Co are left out in r²SCAN+U, and one of them might lower the mixture."]}, "run_times": {"this_property": ["Our DFT code, r²SCAN+U single point with Bader charges (128 atoms, 3×3×3 k-mesh, spin-polarised): 4.4 min on 16 vCPUs (Intel Xeon)."]}}